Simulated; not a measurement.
{"formula": "AcCoF6", "space_group": "C2/m", "property": "magnetic ground state among collinear orders", "method": {"name": "r²SCAN+U (U = 2.3 eV on Co)", "program": "our DFT code", "known_error": "On oxides and halides with a U in our tests, it told rightly whether a magnet has a net moment or is an antiferromagnet in 158 of 184, missed measured ordered moments by 0.3 μB on average, and gave an order to 10 of 11 that really have none."}, "notes": ["The moments are spins alone, and a site's is that within a sphere whose radius is about 0.4 of its atom's shortest bond.", "A label such as F1 counts that element's sites, in the structure's order.", "The values with spin–orbit coupling rest on a further run, with no atom moved and the spins started along c. All the others leave it out.", "In our tests on five chlorides and bromides, the gap in r²SCAN with a U was up to 1.5 eV too narrow. We have tested no fluoride, whose gap may be several eV too narrow."], "caution": "Some of these results are doubtful; see the notes after them.", "values": {"magnetic_order": "antiferromagnetic", "kind_of_order_is_decided_in_this_method": true, "net_moment_μB_per_formula_unit": 0.0, "site_moments_μB": {"Co": [3.12, -3.12], "F1": [0.14, -0.14], "F2": [0.08, -0.08]}, "with_spin_orbit": {"sizes_of_spin_moments_μB": {"Co": 3.12}}, "without_it_on_the_same_k_points": {"sizes_of_spin_moments_μB": {"Co": 3.12}}, "list_of_orders": [{"order": "the ground state's order (spins opposed in half of the Co–Co pairs at 4.67 Å, half at 4.90 Å and none at 7.08 Å)", "energy_meV_per_magnetic_atom": -4.7}, {"order": "spins opposed in half of the Co–Co pairs at 4.67 Å, all at 4.90 Å and none at 7.08 Å", "energy_meV_per_magnetic_atom": -3.6}, {"order": "spins opposed in half of the Co–Co pairs at 4.67 Å, none at 4.90 Å and all at 7.08 Å", "energy_meV_per_magnetic_atom": -3.6}, {"order": "spins opposed in half of the Co–Co pairs at 4.67 Å, all at 4.90 Å and all at 7.08 Å", "energy_meV_per_magnetic_atom": -3.5}, {"order": "spins opposed in all of the Co–Co pairs at 4.67 Å, none at 4.90 Å and none at 7.08 Å", "energy_meV_per_magnetic_atom": -2.4}, {"order": "parallel spins", "energy_meV_per_magnetic_atom": 0}]}, "structure": {"cell": {"a": 6.096, "b": 7.077, "c": 4.898, "beta": 102}, "sites": [["Co", "2a", 0, 0, 0], ["Ac", "2d", 0, 0.5, 0.5], ["F", "4i", 0.2876, 0, 0.9324], ["F", "8j", 0.1121, 0.1815, 0.2914]], "relaxed_in": "r²SCAN+U (U = 2.3 eV on Co)", "starting_structure": "a calculated one from the Alexandria database"}, "ground_state": {"method": "r²SCAN+U", "program": "our DFT code", "energy_above_hull_meV_per_atom": 15}, "repeats": [{"of": "relaxation and ground state", "report": ["VASP relaxed AcCoF₆ again in r²SCAN+U, from our DFT code's structure and magnetic order, with VASP's own PAW files. Our DFT code's values are in brackets.", "It has space group C2/m, with a = 6.087 Å (6.096 Å), b = 7.084 Å (7.077 Å), c = 4.893 Å (4.898 Å), β = 101.95° (102.00°), and no atom shifted by more than 0.007 Å within the cell.", "Formation energy: −3.373 eV per atom (−3.347).", "Volume: 12.90 Å³ per atom (12.92).", "Gap: 2.65 eV (2.63).", "Largest site moment: 3.16 μB (3.12).", "VASP's U acts within its atomic spheres, on other orbitals than our DFT code's, so the codes differ more than they would without a U. VASP's fitted energies for Co and F were matched to our DFT code's results, so the formation energies agree partly by construction.", "The repeat ended in the magnetic order that it was started in.", "VASP can't search for the lowest filling of the d orbitals, so it was started from the one that our DFT code found, and kept that. Started from free atoms instead, it finds the same filling."], "run_times": {"this_calculation": ["The learned potential PET-OMat, finite-difference Hessian to precondition DFT's relaxation (32 atoms): 16 s on 4 vCPUs (AMD EPYC).", "VASP, r²SCAN+U relaxation (32 atoms, 108 k-points, spin-polarised, 3 steps): 1.7 h on 32 vCPUs (AMD EPYC).", "VASP, r²SCAN+U single point (32 atoms, 108 k-points, spin-polarised): 67 min on 16 vCPUs (AMD EPYC).", "VASP, r²SCAN+U single point with band energies (32 atoms, 108 k-points, bands at 87 k-points, spin-polarised): 70 min on 32 vCPUs (AMD EPYC).", "Together these used 109 vCPU-hours."]}}], "notes_on_the_results": {"notes": ["By their coarse meshes of k-points, the list's energies can be several meV off.", "Spins are opposed in half of the Co–Co pairs at 4.67 Å and in half at 4.90 Å.", "This is the lowest state found from nine collinear starts. The list's distances and energies, per Co, are from rougher runs with fewer k-points, on the structure relaxed from parallel spins. With the full k-points, and relaxed only where that promised a gain, this state lies 4.6 meV per Co below parallel spins. Relaxing this order promised next to no gain, so its structure is the one to which the parallel start relaxed. The list leaves out further states, from −2.9 up.", "The electrons with a U may settle in several states, and this is the lowest that a search found in this cell."]}}